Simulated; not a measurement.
{"formula": "TlAg2PdBr8", "space_group": "P2/m", "property": "magnetic ordering temperature, exchange couplings and magnons", "method": {"name": "r²SCAN linear response, with a classical Monte Carlo", "program": "The DFT code and UppASD 6.0.2"}, "notes": ["These values belong to the calculated collinear order, which may well not be the real one, and another order would have others.", "The spins are turned slightly, with all the electrons free to relax, and the energy is mapped on E = −Σ J e·e over pairs of unit vectors, so a positive J favours parallel spins.", "The model leaves out anisotropy, which can hold a collinear order against a small gain.", "The Curie–Weiss temperature is much rougher than an ordering temperature, and can have the wrong sign where couplings compete.", "A coupling's neighbours are the number of such pairs that an atom of its first site has, on average.", "The values leave out spin–orbit coupling.", "The remaining notes are on the crystal's structure and ground state.", "Without a U, r²SCAN+rVV10 can turn an insulating oxide or halide with moments into a metal.", "r²SCAN+rVV10 can give a metal moments that are too large, or that the real one lacks, and can choose the wrong order."], "caution": "Some of these results are doubtful; see the notes after them.", "values": {"curie_temperature_K": null, "mean_field_temperature_K": null, "curie_weiss_temperature_K": 80, "model_keeps_the_order": false, "magnon_bandwidth_meV": null, "mean_spins_with_what_they_induce_μB": {"Pd": 0.99}, "chief_couplings": [{"pair": "Pd–Pd", "distance_Å": 6.24, "neighbours": 2, "J_meV": 1.17}, {"pair": "Pd–Pd", "distance_Å": 6.53, "neighbours": 2, "J_meV": 1.12}, {"pair": "Pd–Pd", "distance_Å": 8.87, "neighbours": 2, "J_meV": 4.92}, {"pair": "Pd–Pd", "distance_Å": 9.2, "neighbours": 2, "J_meV": 4.42}, {"pair": "Pd–Pd", "distance_Å": 12.25, "neighbours": 4, "J_meV": -0.2}, {"pair": "Pd–Pd", "distance_Å": 12.49, "neighbours": 2, "J_meV": -0.33}, {"pair": "Pd–Pd", "distance_Å": 22.84, "neighbours": 2, "J_meV": -0.34}]}, "structure": {"cell": {"a": 6.243, "b": 8.084, "c": 6.532, "beta": 92.13}, "sites": [["Tl", "1a", 0, 0, 0], ["Ag", "2l", 0.5, 0.263, 0.5], ["Pd", "1b", 0, 0.5, 0], ["Br", "2m", 0.2645, 0, 0.3405], ["Br", "2n", 0.2472, 0.5, 0.3169], ["Br", "4o", 0.2307, 0.2688, 0.8387]], "relaxed_in": "r²SCAN+rVV10", "starting_structure": "a calculated one from the Alexandria database"}, "ground_state": {"method": "r²SCAN+rVV10", "program": "dft", "energy_above_hull_meV_per_atom": 38, "magnetic_order": "ferromagnetic", "kind_of_order_is_decided_in_this_method": false}, "notes_on_the_results": {"notes": ["An oxide or a halide without a gap is often a false metal, whose couplings can be far from the real crystal's.", "In this calculation it is a metal.", "All of one atom's couplings add up to: Pd +20.7 meV. The model fades them out between 12 and 24 Å, and each sum is of the faded ones, though the chief couplings are given whole.", "Cooled in UppASD, the model ends in another collinear order, 0.48 meV per spin below this order. That gain is 4.5% of the cooled state's energy. In that state the Pd–Pd pairs at 12.00 Å that are parallel in this order have a mean cosine of −1.00, and the Pd–Pd pairs at 12.25 Å that are parallel in this order have a mean cosine of −1.00.", "In a classical Monte Carlo (UppASD) the cooled state orders at 54 K, against 84 K in mean field. Since that state isn't the collinear order that was calculated, neither of its temperatures is given as a value. Moments this small change their size as they turn, which the model leaves out, so the temperatures may be wrong by a factor of two or more.", "The response is on a k-mesh of 288 points, with a smearing of 0.1 eV.", "A metal's distant couplings converge slowly. In our test on 142 metals of up to 16 atoms, by the force theorem, a k-mesh 1.5 times as fine, with the couplings faded out by 36 Å, changed the mean-field temperature by a median 1%. It changed those stiffnesses and magnon speeds that we would give as values by a median 3%, and one in ten by over 14%, and it reversed the order's stability against small turns in 9 of the metals.", "The remaining notes are on the crystal's structure and ground state.", "The crystal's strongest bonds, judged by their lengths, formed layers before its relaxation, and now form a three-dimensional network.", "The magnetic order is undecided, since the lowest states are too close to rank with confidence."]}, "run_times": {"this_property": ["r²SCAN single point (12 atoms, 48 k-points, spin-polarised, light settings): 21 s on 4 vCPUs (Intel Xeon).", "r²SCAN single point with exchange couplings (12 atoms, 288 k-points, spin-polarised): 2.8 min on 16 vCPUs (Intel Xeon).", "UppASD, classical Heisenberg Monte Carlo temperature scan with the model's ground state (1 spin and 84 couplings per cell, supercells of some thousands of spins): 2.6 min on 2 vCPUs (AMD EPYC).", "Together these used 51 vCPU-minutes."]}}